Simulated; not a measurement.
{"formula": "Cd3O2S", "space_group": "Cc", "property": "infrared spectrum", "method": {"name": "r²SCAN, from the harmonic vibrations at Γ and the Born charges", "program": "our DFT code", "known_error": "In our tests of r²SCAN on 200 measured infrared and Raman lines of 41 crystals, half of the frequencies were within 1.6% and nine in ten within 7%, soft ones worst, but no intensity was compared with a measurement."}, "notes": ["By symmetry, the optical modes are 16A′ + 17A″, seen in both Raman and infrared spectra.", "The lines are at their harmonic, transverse frequencies. Stability away from Γ wasn't calculated. Intensities are areas, averaged over directions and for a mole of the formula as it's written. A relative one has the largest as 100. Brackets give the direction of the field that is absorbed. Only the main shares of the kinetic energy are given. A line with no motion named may still stretch bonds.", "The remaining notes are on the crystal's structure and ground state.", "The gap of an oxide of Zn, Cd, In or tetravalent Sn in r²SCAN is often half the real one."], "caution": "Some of these results are doubtful; see the notes after them.", "structure": {"cell": {"a": 6.493, "b": 11.371, "c": 6.449, "beta": 108.76}, "sites": [["Cd", "4a", 0, 0.0804, 0], ["Cd", "4a", 0.0561, 0.2263, 0.5059], ["Cd", "4a", 0.0568, 0.3956, 0.0427], ["O", "4a", 0.4116, 0.2587, 0.6427], ["O", "4a", 0.4101, 0.4185, 0.1387], ["S", "4a", 0.4112, 0.0903, 0.1324]], "relaxed_in": "r²SCAN", "starting_structure": "a calculated one from the Alexandria database"}, "values": {"infrared_active_lines": 33, "strongest_line_cm-1": 349, "its_intensity_km_per_mol": 563, "total_intensity_km_per_mol": 3103, "highest_polar_longitudinal_frequency_cm-1": 457, "lines": [{"frequency_cm-1": 40, "symmetry": "A″ (∥ b)", "relative_intensity": 0, "raman_active": true, "kinetic_energy": "Cd 86%"}, {"frequency_cm-1": 46, "symmetry": "A′ (⊥ b)", "relative_intensity": 0, "raman_active": true, "kinetic_energy": "Cd 88%"}, {"frequency_cm-1": 56, "symmetry": "A″ (∥ b)", "relative_intensity": 0, "raman_active": true, "kinetic_energy": "Cd 89%"}, {"frequency_cm-1": 59, "symmetry": "A′ (⊥ b)", "relative_intensity": 0, "raman_active": true, "kinetic_energy": "Cd 90%"}, {"frequency_cm-1": 72, "symmetry": "A″ (∥ b)", "relative_intensity": 0, "raman_active": true, "kinetic_energy": "Cd 92%"}, {"frequency_cm-1": 74, "symmetry": "A′ (⊥ b)", "relative_intensity": 0, "raman_active": true, "kinetic_energy": "Cd 91%"}, {"frequency_cm-1": 91, "symmetry": "A″ (∥ b)", "relative_intensity": 0, "raman_active": true, "kinetic_energy": "Cd 93%"}, {"frequency_cm-1": 93, "symmetry": "A′ (⊥ b)", "relative_intensity": 0, "raman_active": true, "kinetic_energy": "Cd 93%"}, {"frequency_cm-1": 95, "symmetry": "A′ (⊥ b)", "relative_intensity": 0, "raman_active": true, "kinetic_energy": "Cd 94%"}, {"frequency_cm-1": 101, "symmetry": "A″ (∥ b)", "relative_intensity": 0, "raman_active": true, "kinetic_energy": "Cd 94%"}, {"frequency_cm-1": 131, "symmetry": "A″ (∥ b)", "relative_intensity": 0, "raman_active": true, "kinetic_energy": "Cd 100%"}, {"frequency_cm-1": 134, "symmetry": "A′ (⊥ b)", "relative_intensity": 0, "raman_active": true, "kinetic_energy": "Cd 99%"}, {"frequency_cm-1": 165, "symmetry": "A″ (∥ b)", "relative_intensity": 0, "raman_active": true, "kinetic_energy": "Cd 98%"}, {"frequency_cm-1": 171, "symmetry": "A″ (∥ b)", "relative_intensity": 0, "raman_active": true, "kinetic_energy": "Cd 98%"}, {"frequency_cm-1": 172, "symmetry": "A′ (⊥ b)", "relative_intensity": 0, "raman_active": true, "kinetic_energy": "Cd 98%"}, {"frequency_cm-1": 238, "symmetry": "A′ (⊥ b)", "relative_intensity": 62, "raman_active": true, "kinetic_energy": "S 78%, Cd 18%"}, {"frequency_cm-1": 248, "symmetry": "A″ (∥ b)", "relative_intensity": 46, "raman_active": true, "kinetic_energy": "S 81%"}, {"frequency_cm-1": 256, "symmetry": "A′ (⊥ b)", "relative_intensity": 78, "raman_active": true, "kinetic_energy": "S 77%, Cd 16%"}, {"frequency_cm-1": 264, "symmetry": "A″ (∥ b)", "relative_intensity": 30, "raman_active": true, "kinetic_energy": "S 82%"}, {"frequency_cm-1": 277, "symmetry": "A′ (⊥ b)", "relative_intensity": 7, "raman_active": true, "kinetic_energy": "S 85%"}, {"frequency_cm-1": 284, "symmetry": "A″ (∥ b)", "relative_intensity": 0, "raman_active": true, "kinetic_energy": "S 86%"}, {"frequency_cm-1": 349, "symmetry": "A′ (⊥ b)", "relative_intensity": 100, "raman_active": true, "kinetic_energy": "O 85%", "motion": "stretches Cd–O"}, {"frequency_cm-1": 372, "symmetry": "A′ (⊥ b)", "relative_intensity": 67, "raman_active": true, "kinetic_energy": "O 88%", "motion": "stretches Cd–O"}, {"frequency_cm-1": 374, "symmetry": "A″ (∥ b)", "relative_intensity": 99, "raman_active": true, "kinetic_energy": "O 85%", "motion": "stretches Cd–O"}, {"frequency_cm-1": 379, "symmetry": "A″ (∥ b)", "relative_intensity": 0, "raman_active": true, "kinetic_energy": "O 92%", "motion": "stretches Cd–O"}, {"frequency_cm-1": 391, "symmetry": "A′ (⊥ b)", "relative_intensity": 14, "raman_active": true, "kinetic_energy": "O 89%", "motion": "stretches Cd–O"}, {"frequency_cm-1": 399, "symmetry": "A″ (∥ b)", "relative_intensity": 3, "raman_active": true, "kinetic_energy": "O 90%", "motion": "stretches Cd–O"}, {"frequency_cm-1": 401, "symmetry": "A′ (⊥ b)", "relative_intensity": 21, "raman_active": true, "kinetic_energy": "O 88%", "motion": "stretches Cd–O"}, {"frequency_cm-1": 416, "symmetry": "A″ (∥ b)", "relative_intensity": 0, "raman_active": true, "kinetic_energy": "O 94%", "motion": "stretches Cd–O"}, {"frequency_cm-1": 426, "symmetry": "A′ (⊥ b)", "relative_intensity": 5, "raman_active": true, "kinetic_energy": "O 96%", "motion": "stretches Cd–O"}, {"frequency_cm-1": 432, "symmetry": "A′ (⊥ b)", "relative_intensity": 8, "raman_active": true, "kinetic_energy": "O 97%", "motion": "stretches Cd–O"}, {"frequency_cm-1": 439, "symmetry": "A″ (∥ b)", "relative_intensity": 6, "raman_active": true, "kinetic_energy": "O 97%", "motion": "stretches Cd–O"}, {"frequency_cm-1": 449, "symmetry": "A″ (∥ b)", "relative_intensity": 0, "raman_active": true, "kinetic_energy": "O 98%", "motion": "stretches Cd–O"}]}, "ground_state": {"method": "r²SCAN", "program": "our DFT code", "energy_above_hull_meV_per_atom": 88, "magnetic_order": "none"}, "repeats": [{"of": "the infrared spectrum", "report": ["The force constants were calculated again, by displacements in VASP with r²SCAN, on the first calculation's structure, with no atom relaxed again. The highest mode lies at 448 cm⁻¹. The line at 349 cm⁻¹ moves to 347. The strengths weren't repeated, so the choice of the strongest line is the first calculation's. In r²SCAN the least direct gap is only 0.42 eV, and under 1 eV VASP's response needs more k-points than we give it time for.", "A value that rests on strengths which weren't repeated (here the strength of the strongest infrared line; the strength per volume of all the infrared lines; the share of the strongest infrared line in the strength of all) isn't checked by this."], "run_times": {"this_calculation": ["Our DFT code, r²SCAN DFPT Γ-point phonons with their ground state, 2 runs (12 atoms): 86 s (192 k-points) and 5.8 min (9×9×9 k-mesh) on 16 vCPUs (AMD EPYC)."]}}], "notes_on_the_results": {"notes": ["The second strongest line, at 374 cm⁻¹, is 99% as strong as the strongest, so a small error could make them change places.", "The Born charges, as means over directions and each element's atoms, are 2.34 for Cd, −2.50 for O and −2.03 for S."]}, "run_times": {"this_property": ["Our DFT code, r²SCAN DFPT Γ-point phonons, permittivity and Born charges with their ground state (12 atoms, 192 k-points, further k-points of its own for the field's response): 6.4 min on 16 vCPUs (Intel Xeon)."]}}